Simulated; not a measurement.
{"fragment": "W(CH3)4", "formula": "WC4H12", "face": "W(110)", "about": "Part of a network of reactions for the thermal atomic layer deposition of W on itself. The slab was cut from the crystal at rev-vdW-DF2's lattice (a = 3.172 Å), and is 6.7 Å thick, with its lowest 50% of atoms held. In rev-vdW-DF2's tests of this slab with Cl, CO and an adatom, a finer k-mesh than the energies' moved an energy of adsorption by up to 0.04 eV (2.1%), a wider cell (where the site was the same) by 0.010 eV (0.5%), and more held layers by 0.02 eV (0.8%), where the percentages are of those energies' mean size.", "method": "Plane-wave PAW DFT. rev-vdW-DF2 made the structures and vibrations, from starts that learned potentials proposed, and r²SCAN+rVV10, optB88-vdW and RPBE are single points on those structures. optB88-vdW is close kin to rev-vdW-DF2, so their agreement shows little, and RPBE has no dispersion, so it binds large fragments too weakly. A star marks what is adsorbed. Each fragment is alone in its cell on a clean face, where a film that grows is crowded and rough. Energies are electronic, with no zero-point energy unless they say so. The slab is W64, with its lowest 32 atoms held, in a cell of 1.14 nm² by 25 Å, with a dipole correction. Its k-mesh is 3×3 for structures and 3×3 for energies, which are extrapolated from a Gaussian smearing of 0.2 eV. Each energy had a search for lower electronic states. rev-vdW-DF2's also tested for a magnet, and the other methods have spin only where it found one. Free molecules and solids were relaxed in rev-vdW-DF2 too, in cells and meshes of their own, and each method has one cutoff for them and the slab. Atoms count as bonded within 1.22 times the sum of their covalent radii plus 0.1 Å, and hollows of different stacking aren't told apart. Wavenumbers are with the slab held still, so by the reduced mass the stretch of a bond to one of its atoms is too low, by up to about half where that atom is much the lighter.", "search": "The learned potential PET-MAD relaxed 112 starts, which were made by docking it at random sites. It then tried 96 changes to the lowest. Another learned potential relaxed 144 more starts. DFT relaxed 5 of the proposed structures.", "known_errors": ["Against 9 binding energies of H, O and small molecules on Ru, Rh and Ir, derived from measurements, the mean absolute error was 0.33 eV (29% of the mean size) in rev-vdW-DF2, 0.49 (43%) in r²SCAN+rVV10, 0.33 (29%) in optB88-vdW and 0.29 (25%) in RPBE. In rev-vdW-DF2, all of them were too strong. RPBE's error is mostly that of NH₃ and two alkanes, which it binds too weakly or not at all. In rev-vdW-DF2, 7 differences between them of over 0.2 eV (0.61 on average) were 25% off, and 100% had the right sign. So rev-vdW-DF2 missed our pass mark (0.2 eV and 25%, with differences under 50% off and 85% right in sign). Trends between faces are barely tested. No measured case had a halogen, a precursor or a large ligand, or was on Mo or a compound.", "In all 26 whole reactions that were checked against tabulated enthalpies (of metal halides, carbonyls and RuO₄), all four methods put the way from the gaseous precursor to the film too far uphill, by a mean 1.6 to 1.9 eV a molecule (47% to 57% of the mean size). Their spread doesn't show this error, and how it's shared among the steps is unknown.", "A random 75 early fragments were searched again, about three times as hard and from another seed. In rev-vdW-DF2 that found a state over 0.1 eV lower (3% of a mean formation energy) in 6 of them, by at most 0.8 eV. The larger ones among them had had about 50 to 65 starts on PET-MAD, where later ones have 112."], "first_starts_that_became_something_else_on_PET-MAD": {"W(CH3)3* + CH3*": 16, "W(CH3)2* + 2 CH3*": 6, "WH(CH3)3* + CH2*": 1}, "formation_energy_eV": {"reaction": "W(solid) + 4 CH4(g) → W(CH3)4* + 2 H2(g)", "rev-vdW-DF2": 1.95, "r²SCAN+rVV10": 1.73, "optB88-vdW": 2.0, "RPBE": 3.82, "range": "2.09 eV, 88% of their mean size (0.27 eV without RPBE)", "signs": "agree"}, "in_rev-vdW-DF2": {"bonded": "W to 4 W; C to 2 W; H to 1 W (×3); C to 1 W (×2)", "bonds_to_the_slab_Å": {"W1–W(s)": [2.55, 2.66, 2.85, 2.94], "C2–W(s)": [2.26, 2.58], "H5–W(s)": [2.12], "C6–W(s)": [2.42], "H8–W(s)": [2.03], "C10–W(s)": [2.44], "H12–W(s)": [2.03]}, "own_bonds_Å": {"W1–C2": 2.62, "W1–H4": 2.15, "C2–H5": 1.15, "W1–C6": 2.25, "C6–H8": 1.17, "W1–C10": 2.23, "C10–H12": 1.17, "W1–C14": 2.16}, "bader_charge_e": -1.01, "bader_charges_e": {"W1": 0.92, "C2": -0.46, "C6": -0.5, "C10": -0.51, "C14": -0.37}, "work_function_eV": {"clean": 5.02, "with_it": 4.17}, "d_band_centre_of_the_bonded_atoms_when_clean_eV": 0.0, "largest_move_of_a_slab_atom_Å": 0.21, "wavenumbers_cm-1": "76 90 107 117 163 173 187 206 246 264 281 285 301 320 390 398 415 440 479 592 630 640 669 691 697 710 736 1165 1221 1231 1233 1308 1317 1326 1346 1375 1392 1422 1428 2222 2262 2408 2610 2695 2902 2915 2929 2968 2979 2983 3022", "poses_and_their_eV_above_it_on_the_structures_mesh": [["W to 4 W; C to 2 W; H to 1 W (×3); C to 1 W (×2)", 0.0], ["W to 4 W; C to 1 W (×2); H to 1 W (×3); C to 2 W", 0.0], ["W to 4 W; C to 1 W (×3); H to 1 W (×2)", 0.02], ["W to 4 W; C to 2 W (×2); C to 1 W (×2); H to 1 W (×2)", 0.13]], "structure_Å": "W1 0.00 0.00 2.03; C2 0.97 2.43 2.01; H3 1.97 2.68 2.40; H4 0.47 1.92 2.89; H5 0.36 3.41 2.11; C6 1.91 -1.03 2.60; H7 2.46 -0.26 3.18; H8 2.82 -1.45 2.00; H9 1.67 -1.88 3.25; C10 -1.84 1.15 2.56; H11 -1.58 1.97 3.26; H12 -2.60 1.73 1.89; H13 -2.52 0.46 3.08; C14 -0.91 -1.72 2.97; H15 -0.43 -2.70 2.96; H16 -0.67 -1.24 3.96; H17 -2.00 -1.85 2.94; W(s) 1.93 -1.23 0.19; W(s) 1.11 1.36 0.03; W(s) -0.82 -1.36 0.03; W(s) -1.71 1.25 0.13; W(s) 0.12 3.88 0.05"}, "run_times": ["a search for a fragment's poses with the learned potential PET-MAD (81 atoms): 806 s on 16 vCPUs (Intel Xeon).", "relaxations with a learned potential, and not DFT (81 atoms): 29 s on one shared H100.", "rev-vdW-DF2 relaxation of a slab, 6 runs (64 to 81 atoms): 78 to 776 s each on 16 vCPUs (AMD EPYC, Intel Xeon).", "rev-vdW-DF2 single point on a slab, with a search for lower electronic states, 4 runs (64 to 81 atoms): 122 to 439 s each on 16 vCPUs (AMD EPYC, Intel Xeon).", "r²SCAN+rVV10 single point on a slab, with a search for lower electronic states, 2 runs (64 to 81 atoms): 151 to 342 s each on 16 vCPUs (AMD EPYC, Intel Xeon).", "optB88-vdW single point on a slab, with a search for lower electronic states, 2 runs (64 to 81 atoms): 45 to 53 s each on 16 vCPUs (AMD EPYC).", "RPBE single point on a slab, with a search for lower electronic states, 2 runs (64 to 81 atoms): 29 to 52 s each on 16 vCPUs (AMD EPYC).", "rev-vdW-DF2 force constants of an adsorbate by finite differences in the DFT code, 3 runs (81 atoms): 974 to 3,669 s each on 16 vCPUs (AMD EPYC, Intel Xeon)."]}